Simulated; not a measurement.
{"series": "Au on Al's site in different crystals", "what_changes": "the host, in order of its band gap", "about": "These values are gathered from the members' own records, and the series may have further members that aren't given here. A pair of members is compared in the methods that have both. The methods disagree on it if two put it in opposite orders, each by more than any stated margin, and it's otherwise too close to tell if one is within that margin. Signs are counted likewise. A percentage is null where the mean size is within the margin. Agreement between methods doesn't show that they're right.", "quantities": [{"quantity": "the donor level, at which it stops being positive, in eV below the conduction-band bottom", "methods_and_checks": ["Each member is one guest atom in a supercell at one k-point, corrected for the cell's size, and usually by a larger cell in r²SCAN, which in narrow gaps has four. With VASP its structures were searched for in PBEsol and relaxed in r²SCAN, with rVV10 where that is named. The hybrids HSE06 and DD-RSH-CAM, in our DFT code, start mainly from those and from each other's, and r²SCAN's levels are set against HSE06's band edges, so the three aren't independent. Spin–orbit coupling is left out. Where an element has several sites, members may be on different ones. A value that isn't settled is left out, and the members' own records have further doubts. On 104 measured levels r²SCAN was 14% of the gap off on average, which passed our mark. It missed on 3d metals on a site and in Ge. On 105 measured levels HSE06 was 13% of the gap off on average, which passed our mark. It missed on 3d metals on a site, on interstitials and in Ge. On 98 measured levels DD-RSH-CAM was 16% of the gap off on average, which passed our mark. It missed on 3d metals on a site, on interstitials, in Ge, on single acceptors, on interstitial hydrogen and on 3d metals. The tests of the method as it's run here weren't blind: the calculation, and our rules for which values count, were refined after results on those cases had been seen, though nothing was fitted to them. In earlier blind tests against measurement, all three passed our mark on hydrogen and missed it on single donors, and r²SCAN passed it on 3d metals and missed it on single acceptors. A level in the gap is never negative, so the tally of signs says nothing here."], "members": [{"member": "In3AlAs4 (P-43m)", "note": "None is counted, though there may be one, in r²SCAN+rVV10. It isn't settled in DD-RSH-CAM.", "HSE06": 0.88}, {"member": "Al2SbAs (P-4m2)", "note": "None was found in r²SCAN+rVV10 and HSE06. None is counted, though there may be one, in DD-RSH-CAM."}, {"member": "Ga7AlAs8 (F-43m)", "note": "None is counted, though there may be one, in r²SCAN and HSE06. It isn't settled in DD-RSH-CAM."}, {"member": "Al4Sb3As (P-43m)", "note": "None is counted, though there may be one, in each method. At a charge of +1 the larger supercell gave no usable energy for its lowest state."}, {"member": "Ga3AlAs4 (P-43m)", "note": "None was found in each method. It has no larger supercell."}, {"member": "Al8SbAs7 (F-43m)", "note": "None is counted, though there may be one, in r²SCAN. It isn't settled in DD-RSH-CAM.", "HSE06": 1.45}, {"member": "AlSb (F-43m)", "note": "None is counted, though there may be one, in each method."}, {"member": "GaAlAs2 (P-4m2)", "note": "None is counted, though there may be one, in r²SCAN.", "HSE06": 1.7, "DD-RSH-CAM": 1.81}, {"member": "AlAs (F-43m)", "note": "None is counted, though there may be one, in r²SCAN.", "HSE06": 1.87, "DD-RSH-CAM": 1.94}, {"member": "InAl3As4 (P-43m)", "r²SCAN": 1.76, "HSE06": 1.87, "DD-RSH-CAM": 1.9}, {"member": "Ga3AlP4 (P-43m)", "r²SCAN": 1.98, "HSE06": 2.08, "DD-RSH-CAM": 2.07}, {"member": "AlP (F-43m)", "note": "It isn't settled in r²SCAN.", "HSE06": 2.09, "DD-RSH-CAM": 2.2}, {"member": "GaAl3P4 (P-43m)", "r²SCAN": 1.95, "HSE06": 2.06, "DD-RSH-CAM": 2.11}, {"member": "InAl3P4 (P-43m)", "r²SCAN": 1.98, "HSE06": 2.12, "DD-RSH-CAM": 2.19}, {"member": "YAl3N4 (Cm)", "note": "It is (+3/0) in r²SCAN. It is (+3/−1) in HSE06 and DD-RSH-CAM.", "r²SCAN": 2.98, "HSE06": 2.93, "DD-RSH-CAM": 2.97}, {"member": "InAl7N8 (Cm)", "r²SCAN": 3.42, "HSE06": 3.63, "DD-RSH-CAM": 3.78}, {"member": "Al7BN8 (Cm)", "r²SCAN": 3.45, "HSE06": 3.66, "DD-RSH-CAM": 3.96}, {"member": "GaAl7N8 (Cm)", "r²SCAN": 3.94, "HSE06": 4.18, "DD-RSH-CAM": 4.35}, {"member": "ScAl7N8 (Cm)", "r²SCAN": 3.95, "HSE06": 4.18, "DD-RSH-CAM": 4.48}, {"member": "AlN (P6_3mc)", "r²SCAN": 4.18, "HSE06": 4.43, "DD-RSH-CAM": 4.61}, {"member": "Y3Al5O12 (Ia-3d)", "note": "It has no larger supercell.", "r²SCAN": 4.61, "HSE06": 4.84, "DD-RSH-CAM": 5.27}], "agreement": {"margin": 0.05, "all methods": {"on_each_member's_sign": {"agree": 14, "disagree": 0}, "on_each_pair's_order": {"agree": 82, "disagree": 0, "too_close_to_tell": 9}}, "DD-RSH-CAM against HSE06": {"on_each_member's_sign": {"agree": 14, "disagree": 0}, "on_each_pair's_order": {"agree": 83, "disagree": 0, "too_close_to_tell": 8}, "mean_difference": 0.143, "mean_absolute_difference_as_percent_of_the_mean_size": 4.9, "mean_absolute_difference_in_changes_between_members_as_percent_of_their_mean_size": 10.8}, "r²SCAN against HSE06": {"on_each_member's_sign": {"agree": 11, "disagree": 0}, "on_each_pair's_order": {"agree": 50, "disagree": 0, "too_close_to_tell": 5}, "mean_difference": -0.162, "mean_absolute_difference_as_percent_of_the_mean_size": 5.2, "mean_absolute_difference_in_changes_between_members_as_percent_of_their_mean_size": 7.7}}}, {"quantity": "the acceptor level, at which it turns negative, in eV above the valence-band top", "methods_and_checks": ["Each member is one guest atom in a supercell at one k-point, corrected for the cell's size, and usually by a larger cell in r²SCAN, which in narrow gaps has four. With VASP its structures were searched for in PBEsol and relaxed in r²SCAN, with rVV10 where that is named. The hybrids HSE06 and DD-RSH-CAM, in our DFT code, start mainly from those and from each other's, and r²SCAN's levels are set against HSE06's band edges, so the three aren't independent. Spin–orbit coupling is left out. Where an element has several sites, members may be on different ones. A value that isn't settled is left out, and the members' own records have further doubts. On 104 measured levels r²SCAN was 14% of the gap off on average, which passed our mark. It missed on 3d metals on a site and in Ge. On 105 measured levels HSE06 was 13% of the gap off on average, which passed our mark. It missed on 3d metals on a site, on interstitials and in Ge. On 98 measured levels DD-RSH-CAM was 16% of the gap off on average, which passed our mark. It missed on 3d metals on a site, on interstitials, in Ge, on single acceptors, on interstitial hydrogen and on 3d metals. The tests of the method as it's run here weren't blind: the calculation, and our rules for which values count, were refined after results on those cases had been seen, though nothing was fitted to them. In earlier blind tests against measurement, all three passed our mark on hydrogen and missed it on single donors, and r²SCAN passed it on 3d metals and missed it on single acceptors. A level in the gap is never negative, so the tally of signs says nothing here."], "members": [{"member": "In3AlAs4 (P-43m)", "r²SCAN+rVV10": 0.52, "HSE06": 0.47, "DD-RSH-CAM": 0.49}, {"member": "Al2SbAs (P-4m2)", "r²SCAN+rVV10": 0.6, "HSE06": 0.71, "DD-RSH-CAM": 0.75}, {"member": "Ga7AlAs8 (F-43m)", "note": "A spread carrier makes it less sure in HSE06 and DD-RSH-CAM. It isn't settled in r²SCAN.", "HSE06": 0.45, "DD-RSH-CAM": 0.49}, {"member": "Al4Sb3As (P-43m)", "note": "At a charge of +1 the larger supercell gave no usable energy for its lowest state.", "r²SCAN+rVV10": 0.69, "HSE06": 0.57, "DD-RSH-CAM": 0.6}, {"member": "Ga3AlAs4 (P-43m)", "note": "It has no larger supercell.", "r²SCAN": 0.48, "HSE06": 0.44, "DD-RSH-CAM": 0.48}, {"member": "Al8SbAs7 (F-43m)", "r²SCAN": 0.69, "HSE06": 0.57, "DD-RSH-CAM": 0.64}, {"member": "AlSb (F-43m)", "r²SCAN+rVV10": 0.6, "HSE06": 0.45, "DD-RSH-CAM": 0.49}, {"member": "GaAlAs2 (P-4m2)", "r²SCAN": 0.63, "HSE06": 0.55, "DD-RSH-CAM": 0.61}, {"member": "AlAs (F-43m)", "r²SCAN": 0.91, "HSE06": 0.81, "DD-RSH-CAM": 0.89}, {"member": "InAl3As4 (P-43m)", "r²SCAN": 0.76, "HSE06": 0.68, "DD-RSH-CAM": 0.72}, {"member": "Ga3AlP4 (P-43m)", "r²SCAN": 0.86, "HSE06": 0.77, "DD-RSH-CAM": 0.86}, {"member": "AlP (F-43m)", "r²SCAN": 1.13, "HSE06": 0.99, "DD-RSH-CAM": 1.12}, {"member": "GaAl3P4 (P-43m)", "r²SCAN": 1.04, "HSE06": 0.93, "DD-RSH-CAM": 1.03}, {"member": "InAl3P4 (P-43m)", "r²SCAN": 1.03, "HSE06": 0.91, "DD-RSH-CAM": 1.0}, {"member": "YAl3N4 (Cm)", "note": "It is (+3/−1) in HSE06 and DD-RSH-CAM.", "r²SCAN": 0.95, "HSE06": 0.8, "DD-RSH-CAM": 1.29}, {"member": "InAl7N8 (Cm)", "r²SCAN": 1.89, "HSE06": 1.71, "DD-RSH-CAM": 2.16}, {"member": "Al7BN8 (Cm)", "note": "It is (0/−2) in DD-RSH-CAM.", "r²SCAN": 2.41, "HSE06": 2.33, "DD-RSH-CAM": 2.91}, {"member": "GaAl7N8 (Cm)", "r²SCAN": 2.14, "HSE06": 1.89, "DD-RSH-CAM": 2.42}, {"member": "ScAl7N8 (Cm)", "r²SCAN": 2.1, "HSE06": 1.91, "DD-RSH-CAM": 2.34}, {"member": "AlN (P6_3mc)", "r²SCAN": 2.2, "HSE06": 1.94, "DD-RSH-CAM": 2.51}, {"member": "Y3Al5O12 (Ia-3d)", "note": "It has no larger supercell.", "r²SCAN": 2.97, "HSE06": 2.94, "DD-RSH-CAM": 3.89}], "agreement": {"margin": 0.05, "all methods": {"on_each_member's_sign": {"agree": 21, "disagree": 0}, "on_each_pair's_order": {"agree": 188, "disagree": 4, "too_close_to_tell": 18}}, "DD-RSH-CAM against HSE06": {"on_each_member's_sign": {"agree": 21, "disagree": 0}, "on_each_pair's_order": {"agree": 190, "disagree": 3, "too_close_to_tell": 17}, "mean_difference": 0.232, "mean_absolute_difference_as_percent_of_the_mean_size": 21.3, "mean_absolute_difference_in_changes_between_members_as_percent_of_their_mean_size": 35.4}, "r²SCAN against HSE06": {"on_each_member's_sign": {"agree": 16, "disagree": 0}, "on_each_pair's_order": {"agree": 112, "disagree": 0, "too_close_to_tell": 8}, "mean_difference": 0.126, "mean_absolute_difference_as_percent_of_the_mean_size": 10.0, "mean_absolute_difference_in_changes_between_members_as_percent_of_their_mean_size": 9.1}, "r²SCAN+rVV10 against HSE06": {"on_each_member's_sign": {"agree": 4, "disagree": 0}, "on_each_pair's_order": {"agree": 3, "disagree": 1, "too_close_to_tell": 2}, "mean_difference": 0.0525, "mean_absolute_difference_as_percent_of_the_mean_size": 19.5, "mean_absolute_difference_in_changes_between_members_as_percent_of_their_mean_size": 96.6}}}, {"quantity": "formation energy from the elements at 0 K, with the Fermi level in mid-gap, in eV", "methods_and_checks": ["The guest comes from its element at 0 K, and any atom that it replaces returns to its own, so no compound limits their chemical potentials. The Fermi level is in the middle of HSE06's gap, and each method has its own lowest charge there. The elements have r²SCAN's structures and magnetic orders in each method, but for weak moments and moves worth under 0.05 eV, and any change that r²SCAN found in a larger supercell is added in each. Unless it's noted otherwise, the r²SCAN and rev-vdW-DF2 values are VASP's, shifted by our DFT code's difference from it on single points in r²SCAN. The HSE06 value comes from the same code and supercells as its levels, with no dispersion forces. The rev-vdW-DF2 value comes from single points in VASP on r²SCAN's structures and spins, at each charge within 0.5 eV of the lowest in r²SCAN. HSE06's and rev-vdW-DF2's formation energies haven't been checked against measurements."], "members": [{"member": "In3AlAs4 (P-43m)", "note": "The charge in mid-gap is 0 in r²SCAN+rVV10, −1 in HSE06, 0 in rev-vdW-DF2.", "r²SCAN+rVV10": 2.79, "HSE06": 2.8, "rev-vdW-DF2": 2.46}, {"member": "Al2SbAs (P-4m2)", "note": "The charge in mid-gap is −1 in r²SCAN+rVV10, 0 in HSE06, −1 in rev-vdW-DF2.", "r²SCAN+rVV10": 2.06, "HSE06": 1.93, "rev-vdW-DF2": 1.94}, {"member": "Ga7AlAs8 (F-43m)", "r²SCAN": 2.48, "HSE06": 2.59, "rev-vdW-DF2": 2.32}, {"member": "Al4Sb3As (P-43m)", "note": "At a charge of +1 the larger supercell gave no usable energy for its lowest state.", "r²SCAN+rVV10": 1.89, "HSE06": 1.79, "rev-vdW-DF2": 1.76}, {"member": "Ga3AlAs4 (P-43m)", "note": "The charge in mid-gap is −1 in r²SCAN, −2 in HSE06, −1 in rev-vdW-DF2. It has no larger supercell.", "r²SCAN": 2.55, "HSE06": 2.62, "rev-vdW-DF2": 2.4}, {"member": "Al8SbAs7 (F-43m)", "r²SCAN": 2.42, "HSE06": 2.4, "rev-vdW-DF2": 2.3}, {"member": "AlSb (F-43m)", "note": "The charge in mid-gap is −1 in r²SCAN+rVV10, −2 in HSE06, −1 in rev-vdW-DF2.", "r²SCAN+rVV10": 1.6, "HSE06": 1.47, "rev-vdW-DF2": 1.46}, {"member": "GaAlAs2 (P-4m2)", "r²SCAN": 2.62, "HSE06": 2.68, "rev-vdW-DF2": 2.45}, {"member": "AlAs (F-43m)", "r²SCAN": 2.8, "HSE06": 2.78, "rev-vdW-DF2": 2.65}, {"member": "InAl3As4 (P-43m)", "r²SCAN": 2.52, "HSE06": 2.53, "rev-vdW-DF2": 2.37}, {"member": "Ga3AlP4 (P-43m)", "r²SCAN": 2.75, "HSE06": 2.87, "rev-vdW-DF2": 2.61}, {"member": "AlP (F-43m)", "r²SCAN": 3.2, "HSE06": 3.24, "rev-vdW-DF2": 3.06}, {"member": "GaAl3P4 (P-43m)", "r²SCAN": 3.07, "HSE06": 3.13, "rev-vdW-DF2": 2.92}, {"member": "InAl3P4 (P-43m)", "r²SCAN": 2.89, "HSE06": 2.95, "rev-vdW-DF2": 2.75}, {"member": "YAl3N4 (Cm)", "r²SCAN": 5.51, "HSE06": 5.45, "rev-vdW-DF2": 5.32}, {"member": "InAl7N8 (Cm)", "r²SCAN": 7.8, "HSE06": 7.78, "rev-vdW-DF2": 7.5}, {"member": "Al7BN8 (Cm)", "note": "The charge in mid-gap is −1 in r²SCAN, −2 in HSE06, −2 in rev-vdW-DF2.", "r²SCAN": 7.33, "HSE06": 7.18, "rev-vdW-DF2": 6.95}, {"member": "GaAl7N8 (Cm)", "r²SCAN": 8.09, "HSE06": 8.03, "rev-vdW-DF2": 7.78}, {"member": "ScAl7N8 (Cm)", "r²SCAN": 7.4, "HSE06": 7.23, "rev-vdW-DF2": 7.02}, {"member": "AlN (P6_3mc)", "note": "The charge in mid-gap is −1 in r²SCAN, −2 in HSE06, −1 in rev-vdW-DF2.", "r²SCAN": 8.04, "HSE06": 7.94, "rev-vdW-DF2": 7.73}, {"member": "Y3Al5O12 (Ia-3d)", "note": "It has no larger supercell.", "r²SCAN": 10.28, "rev-vdW-DF2": 9.93}], "agreement": {"margin": 0.1, "all methods": {"on_each_member's_sign": {"agree": 21, "disagree": 0}, "on_each_pair's_order": {"agree": 186, "disagree": 0, "too_close_to_tell": 20}}, "HSE06 against rev-vdW-DF2": {"on_each_member's_sign": {"agree": 20, "disagree": 0}, "on_each_pair's_order": {"agree": 170, "disagree": 0, "too_close_to_tell": 20}, "mean_difference": 0.182, "mean_absolute_difference_as_percent_of_the_mean_size": 4.8, "mean_absolute_difference_in_changes_between_members_as_percent_of_their_mean_size": 4.4}, "r²SCAN against rev-vdW-DF2": {"on_each_member's_sign": {"agree": 17, "disagree": 0}, "on_each_pair's_order": {"agree": 124, "disagree": 0, "too_close_to_tell": 12}, "mean_difference": 0.217, "mean_absolute_difference_as_percent_of_the_mean_size": 4.7, "mean_absolute_difference_in_changes_between_members_as_percent_of_their_mean_size": 3.6}, "r²SCAN+rVV10 against rev-vdW-DF2": {"on_each_member's_sign": {"agree": 4, "disagree": 0}, "on_each_pair's_order": {"agree": 6, "disagree": 0}, "mean_difference": 0.18, "mean_absolute_difference_as_percent_of_the_mean_size": 9.4, "mean_absolute_difference_in_changes_between_members_as_percent_of_their_mean_size": 20.1}}}]}